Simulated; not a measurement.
{"subject": "A step of wet etching: the Ge–Si bond of GeH₂(SiH₃)–SiH₃, attacked in water by HF, with 3 further water molecules", "context": "The cluster is a free molecule that stands for one site of SiGe, with no lattice to hold it. The etchant is met in dilute HF. Clusters and etchants are crossed systematically, so this needn't be a workable etch, and one step's rate isn't a film's etch rate.", "cluster_smiles": "[SiH3][GeH2:1][SiH3:2]", "etchant_smiles": "[FH:3]", "numbered_atoms": "1 is the centre, 2 leaves it, and 3 or an atom like it attacks. Protons on N, O, S and halogens are free to move, so the names are of the starting forms.", "total_charge": 0, "method": {"search": "A learned potential (OrbMol-v2), with a correction for the solvent that we fitted to DFT, searched at random for the complexes, intermediates and saddles, with protons passing directly or by way of the other molecules. It kept only paths on which the named etchant breaks the named bond, though a water may bind the centre too, and which leave the cluster's other bonds whole. So an attack by another of the molecules, on another bond or on a capping group may be faster. Most of that search ran on a quicker network that we taught to copy the potential, which then refined the lowest. All structures are closed shells, so no path by way of radicals, or of the solid's own electrons and holes, was searched.", "structures_and_vibrations": "B3LYP-D4 in PySCF, in a C-PCM continuum of water with SMD's radii (but at least 2 Å for metals), then converged the lowest candidates, followed each saddle downhill to both its ends by relaxations in short steps, and gave the vibrations, by differences of its forces. Its basis is def2-SVP on H to F, and def2-TZVP on heavier atoms without the main groups' f functions, with diffuse functions on N, chalcogens and halogens. Every structure, vibration and energy here is from DFT or beyond. ", "energies": "Final energies are single points by PySCF, in the def2-TZVPD basis with density fitting, in SMD's continuum of water at 25 °C, with SMD18's radii for Br and I and at least 2 Å for each metal. Elements past Kr have def2's scalar-relativistic core potentials, and there is no other relativity, no spin–orbit coupling and no counterpoise correction. The second continuum is C-PCM, with 1.2 times the van der Waals radii (1.32 Å for H, and at least 2.4 Å for metals) and no surface tensions. The values in a vacuum are on the same structures. There most ions with two or more negative charges don't bind their last electrons, which only the basis holds in. CCSD(T) is a composite estimate of its basis limit in a vacuum, with ωB97M-V's solvation energy added: Hartree–Fock in quadruple zeta, MP2's correlation extrapolated from triple and quadruple zeta (both by PySCF), and Psi4's DLPNO-CCSD(T) less its local MP2 in triple zeta, with its normal cut-offs, but for a tight one on pairs and looser ones on triples. The bases are jun-cc-pV(n+d)Z for H, B to F and Al to Cl, cc-pwCVnZ for the d block, and aug-cc-pwCVnZ less its highest diffuse shell for the heavier p block, with core potentials from Cu on. The d block's outer cores and the heavier p block's d shells are correlated, and other cores are frozen. On 14 small reactions of ours, the local approximation was 0.014 eV (0.6% of their mean size) from canonical CCSD(T) on average, and at most 0.04 eV (3%), and bound every complex a little too weakly.", "charges_and_bond_orders": "Charges, Wiberg's bond orders (both in intrinsic atomic orbitals) and frontier levels are ωB97M-V's in SMD. Atoms are numbered by their lines in that point's own structure, and angles are in degrees.", "free_energies": "A free energy adds to each method's energy the zero-point and thermal terms of a rigid rotor and harmonic oscillator, with Grimme's free-rotor entropy for soft modes, at 1 mol/L. Each state is the lowest arrangement that was found for it, with no symmetry number or entropy of conformers, so values are for one bond. Changes of conformer and of hydrogen bonds, the moves of protons away from an intermediate's centre or within the reactants' and products' complexes, and a metal's uptake of water are all taken to be fast.", "barriers_and_rates": "The barrier is the largest rise in free energy along the path, from the separate reactants, their complex, or any intermediate that is reached before that rise's top. B3LYP-D4, with estimated thermal terms, judges which minima off the path are so reached. But where such a minimum seemed deep enough to raise the barrier, and its way in lay within about 30 kJ/mol of that top, ωB97M-V at 25 °C settles it for all methods. Every method's barrier is along the path that is lowest by ωB97M-V, which needn't be its own lowest. Rates are Eyring's, with no tunnelling or recrossing. The continuum is that of pure water at 25 °C at every temperature, which is a rough stand-in for a hot or concentrated bath, and its own entropy is counted in the energy. Bringing molecules together costs a gas's entropy here, so a barrier from the separate reactants probably grows too fast with temperature, by roughly 15 kJ/mol in 100 K, and these rates give no reliable activation energy."}, "known_errors": "These calculations missed their check against measurements, in every method. On 31 measured rates of molecules in water, ωB97M-V's barriers are 13 kJ/mol (17%) off on average, which is over a hundredfold in rate. It orders 49 of 53 clearly different pairs of molecules' rates rightly, but its differences are about as far off as the measured ones are large. Against 19 etch rates of Si, Ge and their compounds, each taken as one site's barrier, it's 27 kJ/mol (30%) off, and orders only 16 of 21 clear pairs rightly, so it doesn't predict selectivities. Its 22 activation energies are 30 kJ/mol (51%) too low on average. No molecule tested an oxidation, fluoride's attack on Si, or any bond of Si or Ge but Si–O, and nothing tested HfO₂, ZrO₂, a low-k film or any III–V compound but AlN. For bonds of Ge, ωB97M-V rightly makes SiGe slower than Si in TMAH, but with a barrier 40 kJ/mol (46%) too high. That of Ge in H₂O₂ is 57 (83%) too high, which wrongly makes it slower than Si there, though it really etches far faster. In our own tests, three new searches in place of the one, with an earlier and less thorough way of following them up, moved 102 barriers by 4 kJ/mol (6%) on average, 13 of them by over 10, and by at most 26. Converging and vibrating the structures again in a triple-zeta basis on every atom moved 21 smaller cases' barriers by 1.2 kJ/mol (1.4%) on average, and by at most 4. The forces leave out the grid's response. Adding it, on a finer grid, moved 34 structures' free energies by 0.3 kJ/mol on average (0.4% of a typical barrier), and by at most 3.", "separate_reactants": {"about": "The zero of every level is the cluster alone at 1 mol/L, and the etchant together with its waters at 1 mol/L, each in the continuum.", "cluster": {"centre": "Ge2", "centre's_charge": 0.05, "centre's_neighbours": [{"atoms": "Ge2–Si3", "group": "SiH₃, which leaves", "length_ang": 2.391, "bond_order": 1.0, "charge": 0.44}, {"atoms": "Ge2–Si1", "group": "SiH₃", "length_ang": 2.391, "bond_order": 1.0, "charge": 0.44, "angle_from_the_leaving_atom": 111}, {"atoms": "Ge2–H7", "group": "H", "length_ang": 1.545, "bond_order": 0.97, "charge": -0.07, "angle_from_the_leaving_atom": 109}, {"atoms": "Ge2–H8", "group": "H", "length_ang": 1.545, "bond_order": 0.97, "charge": -0.07, "angle_from_the_leaving_atom": 109}], "highest_filled_eV": -9.633, "lowest_empty_eV": 1.108}, "etchant_with_its_waters": {"molecules": "HF + 3 H₂O", "highest_filled_eV": -11.694}}, "mechanism": "direct: no adduct of the new group was found to lie on the path", "lowest_path_found": [{"point": "the reactants' complex", "molecules": "GeSi₂H₈ + HF + 3 H₂O", "free_energy_at_25_C_kJ_per_mol": {"ωB97M-V": 29.8, "PBE0-D3(BJ)": 28.0, "r²SCAN-D4": 29.8, "LC-ωPBE-D3(BJ)": 28.7, "CCSD(T)": 31.4, "ωB97M-V in C-PCM": 38.7}, "energy_without_thermal_terms_by_ωB97M-V_kJ_per_mol": -17.5, "centre": "Ge2", "centre's_charge": 0.05, "centre's_neighbours": [{"atoms": "Ge2–Si3", "group": "SiH₃, which leaves", "length_ang": 2.391, "bond_order": 1.0, "charge": 0.43}, {"atoms": "Ge2–Si1", "group": "SiH₃", "length_ang": 2.39, "bond_order": 1.0, "charge": 0.44, "angle_from_the_leaving_atom": 111}, {"atoms": "Ge2–H11", "group": "H", "length_ang": 1.545, "bond_order": 0.97, "charge": -0.07, "angle_from_the_leaving_atom": 109}, {"atoms": "Ge2–H12", "group": "H", "length_ang": 1.545, "bond_order": 0.96, "charge": -0.07, "angle_from_the_leaving_atom": 111}], "imaginary_modes_counted_as_real_per_cm": ["19i"]}, {"point": "saddle 1", "what": "Between the two ends of its descents, Ge2–F4 forms, Ge2–O7 forms, Ge2–Si3 breaks and H21 moves from O7 to Si3.", "unstable_mode_per_cm": "572i", "that_mode_mostly_changes": ["Si3–H21", "O7–H21"], "free_energy_at_25_C_kJ_per_mol": {"ωB97M-V": 173.9, "PBE0-D3(BJ)": 172.6, "r²SCAN-D4": 169.3, "LC-ωPBE-D3(BJ)": 180.8, "CCSD(T)": 192.5, "ωB97M-V in C-PCM": 182.8}, "energy_without_thermal_terms_by_ωB97M-V_kJ_per_mol": 142.9, "centre": "Ge2", "centre's_charge": 0.66, "centre's_neighbours": [{"atoms": "Ge2–Si3", "group": "SiH₃, which leaves", "length_ang": 3.3, "bond_order": 0.15, "charge": -0.08}, {"atoms": "Ge2–Si1", "group": "SiH₃", "length_ang": 2.391, "bond_order": 0.97, "charge": 0.43, "angle_from_the_leaving_atom": 82}, {"atoms": "Ge2–F4", "group": "F", "length_ang": 1.851, "bond_order": 0.53, "charge": -0.64, "hydrogen_bonds_accepted": 0, "angle_from_the_leaving_atom": 165}, {"atoms": "Ge2–H11", "group": "H", "length_ang": 1.537, "bond_order": 0.93, "charge": -0.09, "angle_from_the_leaving_atom": 66}, {"atoms": "Ge2–H12", "group": "H", "length_ang": 1.535, "bond_order": 0.94, "charge": -0.09, "angle_from_the_leaving_atom": 90}], "other_changing_bonds": [{"atoms": "Si3–H21", "length_ang": 1.98, "bond_order": 0.39}, {"atoms": "O7–H21", "length_ang": 1.138, "bond_order": 0.49}]}, {"point": "the products' complex", "molecules": "GeSiH₇OF + SiH₄ + 2 H₂O", "free_energy_at_25_C_kJ_per_mol": {"ωB97M-V": 15.2, "PBE0-D3(BJ)": 40.3, "r²SCAN-D4": 30.3, "LC-ωPBE-D3(BJ)": 26.2, "CCSD(T)": 31.1, "ωB97M-V in C-PCM": 22.0}, "energy_without_thermal_terms_by_ωB97M-V_kJ_per_mol": -23.3, "centre": "Ge2", "centre's_charge": 0.69, "centre's_neighbours": [{"atoms": "Ge2–Si3", "group": "SiH₄, which leaves", "length_ang": 4.186, "bond_order": 0, "charge": 0.58}, {"atoms": "Ge2–Si1", "group": "SiH₃", "length_ang": 2.389, "bond_order": 0.98, "charge": 0.42}, {"atoms": "Ge2–F4", "group": "F", "length_ang": 1.859, "bond_order": 0.51, "charge": -0.64, "hydrogen_bonds_accepted": 0}, {"atoms": "Ge2–O5", "group": "OH₂", "length_ang": 2.537, "bond_order": 0.16, "charge": -0.77, "hydrogen_bonds_accepted": 0}, {"atoms": "Ge2–H11", "group": "H", "length_ang": 1.535, "bond_order": 0.94, "charge": -0.09}, {"atoms": "Ge2–H12", "group": "H", "length_ang": 1.534, "bond_order": 0.94, "charge": -0.1}], "imaginary_modes_counted_as_real_per_cm": ["36i"]}], "barrier": {"at_25_C_kJ_per_mol": {"ωB97M-V": 173.9, "PBE0-D3(BJ)": 172.6, "r²SCAN-D4": 169.3, "LC-ωPBE-D3(BJ)": 180.8, "CCSD(T)": 192.5, "ωB97M-V in C-PCM": 182.8}, "range_over_the_methods_kJ_per_mol": 23.2, "that_range_as_percent_of_ωB97M-V's_barrier": 13, "by_ωB97M-V_it_runs": "from the separate reactants to saddle 1", "its_parts_by_ωB97M-V_kJ_per_mol": {"energy_in_a_vacuum": 195.5, "the_continuum": -52.6, "zero_point_energy": -10.3, "thermal_enthalpy": 5.6, "minus_T_times_entropy": 35.6}, "the_same_rise_by_the_structures'_B3LYP-D4_kJ_per_mol": 180.8}, "rates": [{"celsius": 25, "barrier_by_ωB97M-V_kJ_per_mol": 173.9, "log10_of_the_rate_per_second_with_1_mol_per_L_of_etchant": {"ωB97M-V": -17.7, "PBE0-D3(BJ)": -17.4, "r²SCAN-D4": -16.9, "LC-ωPBE-D3(BJ)": -18.9, "CCSD(T)": -20.9, "ωB97M-V in C-PCM": -19.2}, "log10_of_the_dilute_rate_constant_from_the_separate_reactants_by_ωB97M-V_L_per_mol_s": -17.7}, {"celsius": 80, "barrier_by_ωB97M-V_kJ_per_mol": 181.6, "log10_of_the_rate_per_second_with_1_mol_per_L_of_etchant": {"ωB97M-V": -14.0, "PBE0-D3(BJ)": -13.8, "r²SCAN-D4": -13.3, "LC-ωPBE-D3(BJ)": -15.0, "CCSD(T)": -16.8, "ωB97M-V in C-PCM": -15.3}}], "net_reaction": {"about": "That bond's reaction with the neutral reagent, between separate molecules in the continuum with no explicit water, each at 1 mol/L but for water, which is pure. Against eight measured equilibria, ωB97M-V's net reactions are 28 kJ/mol (109%) too favourable for the four in which HF replaces a borate's OH, and 6 (47%) off on average for the rest. Against the NBS tables (Wagman et al., J. Phys. Chem. Ref. Data 11, Suppl. 2, 1982), ωB97M-V in SMD hydrates a lone HF 14 kJ/mol (43%) too weakly, and a water 4 kJ/mol (16%) too strongly, which by itself makes the side with HF too high.", "smiles": "F + [SiH3][GeH2][SiH3] >> [F][GeH2][SiH3] + [SiH4]", "free_energy_at_25_C_kJ_per_mol": {"ωB97M-V": -35.2, "PBE0-D3(BJ)": -17.0, "r²SCAN-D4": -30.0, "LC-ωPBE-D3(BJ)": -25.3, "CCSD(T)": -23.0, "ωB97M-V in C-PCM": -32.1}, "energy_without_thermal_terms_by_ωB97M-V_kJ_per_mol": -26.7}, "starts_in_the_search": 9277, "series": ["Ge–SiH₃, with H or SiH₃ on the centre, in which what changes is the number of SiH₃ groups on the centre", "Ge(SiH₃)–SiH₃, with H or OH on the centre, in which what changes is the number of OH groups on the centre", "Ge(SiH₃)–SiH₃, with H or F on the centre, in which what changes is the number of F groups on the centre", "MH₂ with two M′H₃ groups, one of which leaves, in which what changes is the elements M and M′", "GeH₂(SiH₃)–SiH₃ with each etchant"], "structures_ang": {"the separate cluster": ["Si -1.481 -1.152 -0.720", "Ge -0.502 0.791 0.270", "Si 1.864 0.550 0.514", "H -1.223 -2.344 0.131", "H -2.951 -0.991 -0.875", "H -0.888 -1.396 -2.061", "H -0.806 2.025 -0.609", "H -1.141 1.042 1.655", "H 2.465 1.764 1.126", "H 2.170 -0.618 1.382", "H 2.494 0.328 -0.813"], "the reactants' complex": ["Si -0.216 -2.545 -2.179", "Ge 0.380 -2.369 0.129", "Si 1.975 -0.621 0.476", "F 0.136 2.360 2.407", "O -1.593 1.285 -0.810", "O -1.522 0.711 1.800", "O 0.210 3.292 -0.232", "H -0.786 -1.252 -2.646", "H -1.227 -3.612 -2.400", "H 0.985 -2.850 -3.000", "H 0.976 -3.709 0.615", "H -0.895 -2.112 0.963", "H 3.282 -1.026 -0.104", "H 1.530 0.626 -0.194", "H 2.165 -0.347 1.924", "H -0.549 1.632 2.185", "H -0.933 2.018 -0.733", "H -1.189 0.637 -1.407", "H -1.591 0.804 0.806", "H -1.238 -0.203 1.962", "H 0.266 3.099 0.726", "H -0.169 4.183 -0.287"], "saddle 1": ["Si 2.700 -0.049 1.138", "Ge 1.279 1.858 0.888", "Si -1.056 -0.321 1.716", "F 2.495 3.253 0.855", "O -1.416 1.423 -2.546", "O -1.428 -2.825 -1.846", "O -0.244 -0.550 -1.264", "H 2.494 -0.658 2.474", "H 4.115 0.397 1.026", "H 2.427 -1.051 0.081", "H 0.429 2.283 2.096", "H 0.575 2.087 -0.456", "H -1.834 -1.618 1.766", "H -0.310 -0.385 3.024", "H -2.141 0.679 2.036", "H -2.368 1.471 -2.364", "H -1.053 2.245 -2.178", "H -0.721 0.190 -1.760", "H -0.799 -3.563 -1.903", "H -2.042 -3.079 -1.138", "H -0.406 -0.364 -0.153", "H -0.697 -1.424 -1.492"], "the products' complex": ["Si -1.681 1.108 -0.025", "Ge -0.288 0.229 -1.755", "Si -1.204 -3.188 0.481", "F -1.158 -1.367 -2.146", "O 1.038 2.346 -1.311", "O 2.047 2.187 1.205", "O 1.760 -0.533 1.579", "H -0.948 1.121 1.264", "H -2.904 0.278 0.115", "H -2.075 2.496 -0.375", "H -0.359 0.877 -3.145", "H 1.088 -0.349 -1.398", "H -0.911 -1.795 0.891", "H -2.533 -3.263 -0.169", "H -0.149 -3.681 -0.435", "H 1.648 -0.862 0.672", "H 2.993 2.389 1.265", "H 1.425 2.355 -0.397", "H 1.978 1.218 1.387", "H 0.549 3.179 -1.396", "H 0.901 -0.704 1.997", "H -1.217 -4.042 1.698"]}, "run_times": ["search by a learned potential (OrbMol-v2) plus a model of solvation, 3 runs (11 to 22 atoms): 19 to 1,910 s each on 16 vCPUs (AMD EPYC).", "convergence of saddles, with the descents to their ends, by B3LYP-D4 in C-PCM water, in PySCF, 3 runs (22 atoms): 420 to 630 s each on 8 vCPUs (AMD EPYC).", "relaxation of the lowest candidates by B3LYP-D4 in C-PCM water, in PySCF, 2 runs (22 atoms): 390 to 448 s each on 8 vCPUs (AMD EPYC).", "vibrations by B3LYP-D4 in C-PCM water, in PySCF, 3 runs (22 atoms): 405 to 517 s each on 16 vCPUs (AMD EPYC, Intel Xeon).", "relaxation of the lowest candidates by B3LYP-D4 in C-PCM water, in PySCF, 5 runs (2 to 11 atoms): 12 to 117 s each on 4 vCPUs (AMD EPYC).", "vibrations by B3LYP-D4 in C-PCM water, in PySCF, 5 runs (2 to 11 atoms): 7 to 152 s each on 4 vCPUs (AMD EPYC, Intel Xeon).", "search by a learned potential (OrbMol-v2) plus a model of solvation, 3 runs (2 to 8 atoms): 11 to 25 s each on 4 vCPUs (AMD EPYC).", "def2-TZVPD single points in PySCF, in four functionals in SMD water, and in ωB97M-V also in C-PCM and a vacuum, 8 runs (2 to 22 atoms): 11 to 430 s each on 4 vCPUs (AMD EPYC, Intel Xeon)."]}